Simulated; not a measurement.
{"formula": "Sr2Ag3InAl4", "space_group": "P-4m2", "property": "optical response and colour of a metal", "method": {"name": "r²SCAN", "program": "dft", "known_error": "In our tests on 21 metals, its reflectance near 633 nm missed the measured one by 4 percentage points in the median, but by 19 to 28 in copper, TiN and AuAl₂, and in an earlier test by 38 in VN."}, "notes": ["The spectrum is that of independent particles, without local fields or spin–orbit coupling. The free electrons' damping isn't calculated, but taken as 0.1 eV. The transitions between bands are smeared by 0.1 eV, and their lifetimes, which would smooth peaks and dips, are left out.", "A reflectance is a flat surface's at normal incidence, and the colour is that of its mirror reflection in daylight. They and ε are means over polarisations. The film is free-standing and has that mean ε, and the sunlight is AM1.5G. The sphere is far smaller than the wavelength, and a value for a range is a mean over photon energy. The dip is the lowest clear local minimum from 390 to 750 nm, and its place is only rough.", "r²SCAN puts the filled d bands of Ag too high, so any transitions from them begin too low, in a true metal by some tenths of an eV.", "The lowest plasmon is taken as the first energy at which ε₁ rises through zero with an ε₂ under 2, or under 5 if that zero is sharp. The strongest peak of energy loss can lie far higher. Over 8 eV ε₁ often grazes zero, so the plasmon can be many eV wide, and another zero could have counted. Its energy hasn't been tested against measurement."], "values": {"unscreened_plasma_energy_of_free_electrons_eV": 5.05, "least_unscreened_plasma_energy_over_polarisations_eV": 4.07, "polarisation_of_plasmon_and_onset": "across c", "lowest_plasmon_eV": 11.81, "interband_onset_eV": null, "reflectance_percent": {"450 nm": 47, "550 nm": 63, "633 nm": 64, "650 nm": 63}, "permittivity_at_633_nm": {"ε1": -7.8, "ε2": 18}, "dip_in_reflectance": {"wavelength_nm": 430, "reflectance_percent": 47}, "interband_ε2": {"0.5 eV": 90, "0.75 eV": 39, "1 eV": 21, "1.25 eV": 18, "1.5 eV": 18, "2 eV": 17, "3 eV": 11, "5 eV": 4.1}, "plasmonic_quality_−ε1/ε2_at_633_nm": 0.44, "colour_CIELAB": {"L*": 83, "a*": -2, "b*": 14, "C*": 14}, "sunlight_absorbed_by_an_opaque_piece_percent": 34, "daylight_through_a_10_nm_film_percent": 31, "width_of_hyperbolic_range_eV": 0.0, "absorption_of_a_small_sphere_in_water_um2_per_um3": {"400 to 700 nm": 23, "700 to 1350 nm": 5.9}, "mean_interband_ε2_from_800_to_2500_nm": 31}, "structure": {"cell": {"a": 4.479, "c": 11.254}, "sites": [["Sr", "2g", 0, 0.5, 0.255], ["Ag", "1a", 0, 0, 0], ["Ag", "2g", 0, 0.5, 0.6264], ["In", "1b", 0.5, 0.5, 0], ["Al", "1c", 0.5, 0.5, 0.5], ["Al", "1d", 0, 0, 0.5], ["Al", "2g", 0, 0.5, 0.8573]], "relaxed_in": "r²SCAN", "starting_structure": "a calculated one from the Alexandria database"}, "ground_state": {"method": "r²SCAN", "program": "dft", "energy_above_hull_meV_per_atom": 64, "magnetic_order": "none"}, "notes_on_the_results": {"notes": ["The free electrons' plasma energy is 5.05 eV (5.5 across c and 4.1 along c). The plasmon is given for light polarised across c, where the crystal conducts best. With the transitions between bands, the lowest plasmon lies at 11.81 eV, where that polarisation's ε₁ rises through zero and ε₂, with the free electrons' part, is 0.71.", "Up to 8 eV, the mean ε₂ of the transitions between bands has a local peak of 11 at 3.1 eV. For light polarised across c, the ε₂ of the transitions between bands is already over 1 at 0.3 eV, the lowest energy that is looked at, so no onset is given. A clear window, in which it stays under 1 just above the plasmon, is looked for only where the plasmon lies under 5 eV.", "At 633 nm, depending on the polarisation, it reflects 61% across c and 70% along c, a contrast of 8 points by the unrounded values.", "The absorption of a small sphere of it in water has no strong, clear peak between 0.5 and 5 eV, but rises to 130 μm² per μm³ by 5 eV. The sphere's plasmon needs ε₁ near −3.5 and a small ε₂.", "From 2.59 eV to 3.12 eV, ε₁ is negative for one polarisation and positive for another, and that is the widest of several such stretches. But to count as hyperbolic it has to be larger in size than ε₂ in both, and no such range is 0.05 eV wide. Within that stretch it comes nearest at 2.84 eV, where ε is −4.0 + 9.7i across c and 2.3 + 8.8i along c."]}, "run_times": {"this_property": ["r²SCAN single point with independent-particle optics (10 atoms, 256 k-points, 128-point k-mesh for the optics, 128 bands, k·p interpolation between the k-points): 70 s on 4 vCPUs (AMD EPYC)."]}}